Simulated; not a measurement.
{"formula": "BaCa2Se3", "space_group": "P-3m1", "property": "phonon spectrum", "method": {"name": "harmonic phonons by finite displacements in r²SCAN+rVV10", "program": "The DFT code for the forces and phonopy 4.13 for the interpolation, with our own scripts for the force constants and sums", "known_error": "In our tests of r²SCAN on insulators without moments, the highest optical frequency at Γ, without any longitudinal shift, was typically 1.3% from the measured one (91 crystals) and the entropy at 298 K 1.2% (62), with nine in ten within about 6 and 4%, but one soft polar mode was 30% too low."}, "notes": ["The force constants are from frozen waves at 4 distinct wavevectors, on a superlattice that is at least 8 Å across.", "The LO–TO splitting is from Born charges and ε∞ found by perturbation theory with r²SCAN.", "The optical frequencies at Γ are without the shift of the longitudinal modes.", "On a superlattice under 10 Å across the displacements may be off by 5% or more, since it has few of the long waves on which they rest.", "The sums over the modes are given whether or not the crystal survives to each temperature, and leave out anharmonicity and thermal expansion.", "An instability between the calculated wavevectors could be missed, as could a weak one to a uniform strain.", "The Debye temperature is that of a Debye spectrum with the same mean frequency, and can lie far from the usual one, which rests on the sound waves.", "The dispersion's lines are in the reciprocal axes of the conventional cell, and run from Γ up to the wave that doubles the primitive cell. A point with * is interpolated, which is least sure for the lowest branches, and can make a real mode imaginary. At ζ = 0 the longitudinal modes have their shift for that direction. On a superlattice under 10 Å across, a low mode with * can be off by half or more, as one was in our test of HfVGe.", "The remaining notes are on the crystal's structure and ground state.", "The gap in r²SCAN+rVV10 is typically 20 to 30% too narrow, by our tests."], "structure": {"cell": {"a": 4.334, "c": 10.692}, "sites": [["Ba", "1a", 0, 0, 0], ["Ca", "2d", "1/3", "2/3", 0.3449], ["Se", "1b", 0, 0, 0.5], ["Se", "2d", "1/3", "2/3", 0.8091]], "relaxed_in": "r²SCAN+rVV10", "starting_structure": "a calculated one from the Open Quantum Materials Database"}, "values": {"has_imaginary_modes": false, "highest_frequency_cm-1": 249, "optical_frequencies_at_gamma_cm-1": [77, 77, 94, 94, 112, 122, 122, 133, 152, 161, 161, 168, 168, 210, 248], "highest_longitudinal_frequency_at_gamma_cm-1": 249, "frequencies_at_zone_boundary_cm-1": {"A": [41, 41, 51, 51, 60, 75, 107, 107, 118, 118, 155, 160, 160, 169, 169, 178, 248, 249], "M": [63, 65, 90, 97, 107, 112, 123, 124, 129, 136, 144, 152, 156, 162, 170, 178, 187, 226], "L": [63, 72, 94, 95, 105, 116, 116, 117, 133, 134, 147, 154, 157, 162, 170, 177, 186, 227]}, "dispersion_cm-1": {"(ζ, 0, 0)": {"ζ = 0": [0, 0, 0, 77, 78, 94, 94, 112, 122, 125, 133, 152, 161, 161, 168, 210, 241, 248], "ζ = 1/8*": [32, 32, 48, 76, 79, 93, 99, 120, 120, 126, 136, 151, 158, 167, 170, 204, 232, 243], "ζ = 1/4*": [54, 60, 78, 79, 88, 98, 109, 116, 129, 132, 141, 148, 156, 172, 174, 190, 209, 236], "ζ = 3/8*": [62, 68, 87, 90, 98, 110, 119, 122, 130, 136, 144, 152, 156, 165, 171, 183, 189, 229], "ζ = 1/2": [63, 65, 90, 97, 107, 112, 123, 124, 129, 136, 144, 152, 156, 162, 170, 178, 187, 226]}, "(ζ, ζ, 0)": {"ζ = 0": [0, 0, 0, 77, 78, 94, 94, 112, 122, 125, 133, 152, 161, 161, 168, 210, 241, 248], "ζ = 1/6*": [58, 69, 76, 87, 95, 105, 107, 118, 126, 131, 144, 147, 161, 167, 173, 196, 200, 229], "ζ = 1/4*": [69, 79, 83, 102, 110, 112, 121, 123, 127, 134, 138, 147, 159, 170, 174, 179, 195, 211], "ζ = 1/3*": [68, 86, 86, 108, 108, 110, 129, 132, 135, 135, 138, 138, 162, 162, 174, 190, 190, 195], "ζ = 1/2": [63, 65, 90, 97, 107, 112, 123, 124, 129, 136, 144, 152, 156, 162, 170, 178, 187, 226]}, "(0, 0, ζ)": {"ζ = 0": [0, 0, 0, 77, 77, 94, 94, 117, 122, 122, 133, 161, 161, 168, 168, 183, 248, 249], "ζ = 1/8*": [12, 12, 17, 73, 73, 96, 96, 111, 121, 121, 139, 161, 161, 168, 168, 183, 248, 249], "ζ = 1/4*": [23, 23, 34, 66, 66, 98, 101, 101, 120, 120, 147, 160, 160, 168, 168, 181, 248, 249], "ζ = 3/8*": [34, 34, 50, 57, 57, 85, 105, 105, 119, 119, 153, 160, 160, 169, 169, 179, 248, 249], "ζ = 1/2": [41, 41, 51, 51, 60, 75, 107, 107, 118, 118, 155, 160, 160, 169, 169, 178, 248, 249]}}, "density_of_states": {"bin_width_cm-1": 20, "percent_of_modes": [0, 1, 3, 10, 10, 16, 16, 15, 13, 8, 3, 4, 1]}, "mean_frequency_cm-1": 133, "mean_frequency_by_element_cm-1": {"Ba": 94, "Ca": 168, "Se": 123}, "debye_temperature_of_the_mean_frequency_K": 255, "widest_gap_cm-1": 0, "zero_point_energy_meV_per_atom": 24.8, "vibrational_free_energy_meV_per_atom": {"50 K": 24, "100 K": 19, "200 K": -4, "298 K": -38, "600 K": -187, "1000 K": -444}, "vibrational_entropy_J_per_K_mol_atoms": {"50 K": 4.4, "100 K": 14.2, "200 K": 28.8, "298 K": 38.2, "600 K": 55.2, "1000 K": 67.9}, "isochoric_heat_capacity_J_per_K_mol_atoms": {"50 K": 9.4, "100 K": 18.3, "200 K": 23.0, "298 K": 24.0, "600 K": 24.7, "1000 K": 24.9}, "isochoric_specific_heat_at_298_K_J_per_g_K": 0.317, "mean_on_site_force_constant_N_per_m": {"Ba": 83, "Ca": 71, "Se": 75}, "rms_displacement_along_one_axis_at_298_K_Å": {"Ba": 0.096, "Ca": 0.098, "Se": 0.095}, "rms_displacement_along_one_axis_at_0_K_Å": {"Ba": 0.039, "Ca": 0.053, "Se": 0.044}, "rms_displacement_by_axis_at_298_K_Å": {"Ba": {"c": 0.099, "perpendicular to c": 0.094}, "Ca": {"c": 0.097, "perpendicular to c": 0.099}, "Se": {"c": 0.094, "perpendicular to c": 0.095}}}, "ground_state": {"method": "r²SCAN+rVV10", "program": "dft", "energy_above_hull_meV_per_atom": 37, "magnetic_order": "none"}, "notes_on_the_results": {"notes": ["The zone's boundary is listed only where a wave doubles the cell. The softest mode there has 59% of its kinetic energy on Ba and 36% on Se, and moves the atoms mostly perpendicular to c. Ba moves furthest.", "The spectrum has no gap wider than 6 cm⁻¹."]}, "run_times": {"this_property": ["r²SCAN+rVV10 single point, 9 runs (6 atoms, 192 k-points): 11 to 31 s each on 4 vCPUs (AMD EPYC), summing to 3.7 min.", "r²SCAN+rVV10 single point, 17 runs (12 atoms, 96 k-points): 14 to 18 s each on 16 vCPUs (AMD EPYC), summing to 4.5 min.", "r²SCAN DFPT permittivity and Born charges with their ground state (6 atoms, 72 k-points, further k-points of its own for the field's response): 44 s on 4 vCPUs (AMD EPYC).", "phonopy, phonon spectrum and thermal properties from given force constants (6 atoms): 2 s on 4 vCPUs (AMD EPYC).", "phonopy, phonon density of states from given force constants (6 atoms): 2 s on 4 vCPUs (AMD EPYC).", "phonopy, phonon dispersion from given force constants (6 atoms): 2 s on 4 vCPUs (AMD EPYC).", "Together these used 91 vCPU-minutes."]}}